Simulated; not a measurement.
{"formula": "CaCoRhP2", "space_group": "I-4m2", "property": "magnetic moments under pressure", "method": {"name": "r²SCAN, from cells of slightly less and more volume with the shape and atoms relaxed, at 0 K", "program": "dft", "known_error": "In our tests of r²SCAN on three strongly magnetic metals, the net moment's fall with pressure was within 12% of the measured one in two of them, but three times too small in YFe₂, and in 29 crystals whose d ln m/d ln V was 1 or more, another meta-GGA found no magnetic order in half, and typically differed by a factor of two in the rest."}, "notes": ["The remaining notes are on the crystal's structure and ground state.", "r²SCAN puts the magnetic metals Cr, Fe and Co too low in energy beside many of their compounds, so one that has been made can seem unstable, most of all where that element is among its competing phases.", "r²SCAN can give a metal moments that are too large, or that the real one lacks, and can choose the wrong order."], "values": {"log_moment_slope_with_log_volume": 2.19, "hydrostatic_bulk_modulus_GPa": 118}, "structure": {"cell": {"a": 3.952, "c": 9.593}, "sites": [["Ca", "2a", 0, 0, 0], ["Co", "2c", 0, 0.5, 0.25], ["Rh", "2d", 0, 0.5, 0.75], ["P", "4e", 0, 0, 0.3764]], "relaxed_in": "r²SCAN", "starting_structure": "a calculated one from the Open Quantum Materials Database"}, "ground_state": {"method": "r²SCAN", "program": "dft", "energy_above_hull_meV_per_atom": 42, "magnetic_order": "antiferromagnetic"}, "notes_on_the_results": {"notes": ["With 2% less and more volume (steps of 0.02 in ln V), and the shape and atoms relaxed, in the same magnetic order, the pressure changes by +2.54 and −2.19 GPa, which is a bulk modulus of 118 GPa. Each 1% of volume changes a by 0.28% and c by 0.43%.", "The integral of the spin density's size, which is 0.30 μB per atom, changes by −4.50% when squeezed and by +4.25% when stretched, so d ln m/d ln V is 2.19."]}, "run_times": {"this_property": ["r²SCAN relaxation in a fixed cell, 8 runs (10 atoms, 588 k-points, spin-polarised): from 16 s (1 step) to 2.8 min (3 steps) on 16 vCPUs, summing to 7.1 min."]}}